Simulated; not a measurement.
{"formula": "Cs2SCl6", "space_group": "Fm-3m", "property": "refractive index and optical absorption", "method": {"name": "r²SCAN+rVV10 by independent particles, moved to HSE06's gap, without excitons, local fields, phonons or spin–orbit coupling", "program": "dft", "known_error": "In our tests on 54 crystals with direct gaps over 1.2 eV, it missed the refractive index measured below the gap by 3% on average, while Abbe numbers were about a quarter too high, and absorption near the edge was often only half the measured."}, "notes": ["The onsets share the error of HSE06's gap. In our tests on 150 semiconductors to which it gave 1 to 4 eV, HSE06 missed the measured gap by 0.3 eV on average, and was up to about 1 eV too narrow in ionic ones.", "The remaining notes are on the crystal's structure and ground state.", "The gap of a halide in r²SCAN+rVV10 is typically 25 to 35% too narrow, by our tests."], "values": {"refractive_index_at_long_wavelengths": 2.11, "electronic_permittivity": 4.47, "refractive_index_at_589_nm": 2.28, "abbe_number": 7.7, "onset_of_direct_absorption_at_1_per_μm_eV": 3.14, "onset_above_band_gap_eV": 0.21, "onset_of_direct_absorption_at_10_per_μm_eV": 3.2, "direct_absorption_at_589_nm_per_μm": 0, "efficiency_of_an_ideal_solar_cell_0.5_μm_thick_by_direct_absorption_percent": 2.9}, "structure": {"cell": {"a": 10.121}, "sites": [["Cs", "8c", 0.25, 0.25, 0.25], ["S", "4a", 0, 0, 0], ["Cl", "24e", 0.231, 0, 0]], "relaxed_in": "r²SCAN+rVV10", "starting_structure": "a calculated one, made by putting other elements into a structure from the Materials Project or the Crystallography Open Database and relaxing it with the learned potential PET-OMat"}, "ground_state": {"method": "r²SCAN+rVV10", "program": "dft", "energy_above_hull_meV_per_atom": 0, "magnetic_order": "none"}, "notes_on_the_results": {"notes": ["Every transition is moved up by 0.58 eV, which makes the least direct gap 3.14 eV, as in HSE06. The band gap in HSE06 is 2.93 eV, and without phonons nothing is absorbed between the two.", "The transition across r²SCAN+rVV10's least direct gap, at L, is allowed: its Kane energy 2|p|²/m is 1.45 eV, as a mean over polarisations.", "Up to 10 eV, the mean ε₂, smoothed by 0.1 eV, has peaks of 8.1 at 3.8 eV, 8.7 at 5.1 eV and 4.9 at 9.5 eV.", "Sunlight (AM1.5G) offers 2.3 mA/cm² above the band gap of 2.93 eV, of which a film 500 nm thick on a mirror, with no reflection at its front, absorbs 1.2 by direct transitions. With only the radiative loss of a perfect absorber with that gap, a film's efficiency would be 2.9%."]}, "run_times": {"this_property": ["HSE06 single point (9 atoms, 4×4×4 k-mesh): 9 s on 16 vCPUs (AMD EPYC).", "r²SCAN+rVV10 single point with independent-particle optics (9 atoms, 4×4×4 k-mesh, 80 bands, k·p interpolation between the k-points): 17 s on 4 vCPUs (AMD EPYC).", "r²SCAN+rVV10 single point with independent-particle optics (9 atoms, 4×4×4 k-mesh, 1 k-point for the optics, 20 empty bands): 12 s on 4 vCPUs (AMD EPYC).", "Together these used 4.3 vCPU-minutes."]}}